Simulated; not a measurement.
{"formula": "Ba3CmSe7", "space_group": "Imm2", "property": "electric field gradients and quadrupole couplings", "method": {"name": "r²SCAN+rVV10", "program": "dft", "known_error": "In our tests on 74 crystals, none a known magnet or with a U, 83 quadrupole couplings lay typically 10% from the measured ones, but small ones can be far off, and in four salts with nearly degenerate d orbitals Fe's Mössbauer splittings were mostly 1.6 to 3 times too large."}, "notes": ["The gradients are for atoms at rest. Vzz is the tensor's principal value of largest size. A coupling is the size of eQVzz/h, for the isotope's tabulated quadrupole moment Q (Stone, IAEA, INDC(NDS)-0833, 2021). A site's number counts its element's sites in the structure's order.", "Spin–orbit coupling is left out, which can move the gradients at and beside Cm. In our tests it moved some heavy elements' by next to nothing, and Bi's in Bi₂Se₃ by over half.", "The gradients are those of the magnetic state, whose order, uneven filling of the orbitals or slight distortion can give a site a gradient or an asymmetry that the structure's symmetry forbids. Where it makes a site's atoms differ, the largest is given. An NQR line leaves out the hyperfine field of that order, which would split it.", "The remaining notes are on the crystal's structure and ground state.", "Nearly all the compounds of Cm from which the hull is built are copies of like elements' compounds, so a missing competing phase is likelier than usual."], "caution": "Some of these results are doubtful; see the notes after them.", "values": {"sites": {"Ba1": {"Vzz_1e21_V_per_m2": 3.11, "asymmetry": 0.12, "Vzz_axis": "along c (towards a neighbouring Se)", "isotope": "137Ba", "quadrupole_coupling_size_MHz": 17.7, "highest_NQR_line_MHz": 8.89}, "Ba2": {"Vzz_1e21_V_per_m2": 6.87, "asymmetry": 0.45, "Vzz_axis": "towards a neighbouring Se", "isotope": "137Ba", "quadrupole_coupling_size_MHz": 39.2, "highest_NQR_line_MHz": 20.3}, "Cm": {"Vzz_1e21_V_per_m2": null}, "Se1": {"Vzz_1e21_V_per_m2": 7.03, "asymmetry": 0.58}, "Se2": {"Vzz_1e21_V_per_m2": 57.1, "asymmetry": 0.19}, "Se3": {"Vzz_1e21_V_per_m2": 9.6, "asymmetry": 0.04}, "Se4": {"Vzz_1e21_V_per_m2": 52.1, "asymmetry": 0.31}}}, "structure": {"cell": {"a": 5.782, "b": 12.414, "c": 9.551}, "sites": [["Ba", "2a", 0, 0, 0], ["Ba", "4d", 0, 0.2587, 0.2896], ["Cm", "2b", 0, 0.5, 0.9157], ["Se", "2a", 0, 0, 0.3522], ["Se", "4c", 0.2944, 0, 0.7017], ["Se", "4d", 0, 0.2646, 0.9448], ["Se", "4d", 0, 0.4048, 0.6164]], "relaxed_in": "r²SCAN+rVV10", "starting_structure": "a guess, made by putting other elements into another crystal's structure, with its cell estimated from like compounds, by learned potentials and a fit to DFT's volumes"}, "ground_state": {"method": "r²SCAN+rVV10", "program": "dft", "energy_above_hull_meV_per_atom": 77, "magnetic_order": "ferromagnetic"}, "notes_on_the_results": {"notes": ["In 10²¹ V/m², Vzz comes out as +15.6 (asymmetry 0.06) at Cm. That isn't given as a value, since the f shell may be partly filled, and this calculation can't be relied on for which of its orbitals are filled.", "At Se1, Se2, Se3 and Se4, a coarser mesh of k-points may change the gradient by up to a quarter, or by 0.04 × 10²¹ V/m² where it is small.", "The remaining notes are on the crystal's structure and ground state.", "The ground state's Fermi level lies about 0.4 eV below a gap of about 0.8 eV, with 1 hole between them for every 11 atoms.", "r²SCAN+rVV10 can choose the wrong magnetic order in a metal."]}, "run_times": {"this_property": ["r²SCAN+rVV10 single point with electric field gradients, 2 runs (11 atoms, spin-polarised): 1.9 min (288 k-points) and 3.7 min (576 k-points) on 16 vCPUs (Intel Xeon)."]}}